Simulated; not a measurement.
{"formula": "Bi2P4O13", "space_group": "C2/c", "property": "band gap under pressure", "method": {"name": "r²SCAN, from cells of slightly less and more volume with the shape and atoms relaxed, at 0 K", "program": "dft", "known_error": "In our tests of r²SCAN on nine mostly stiff crystals without moments, the gap's dE/d ln V was on average 1.0 eV from the measured one and its dE/dP 7 meV per GPa, though a soft crystal's error per GPa can be many times that."}, "notes": ["The slopes leave out spin–orbit coupling, which can change them.", "The remaining notes are on the crystal's structure and ground state.", "With spin–orbit coupling a gap in r²SCAN is usually too narrow, so it needn't be nearer the real one than the gap without."], "structure": {"cell": {"a": 12.035, "b": 6.906, "c": 13.291, "beta": 106.4}, "sites": [["Bi", "8f", 0.1963, -0.0003, 0.0597], ["P", "8f", 0.0105, 0.3569, 0.3632], ["P", "8f", 0.2303, 0.4942, 0.1592], ["O", "4e", 0, 0.267, 0.25], ["O", "8f", 0.0018, 0.1941, 0.4343], ["O", "8f", 0.0966, 0.4994, 0.1569], ["O", "8f", 0.112, 0.4926, 0.3935], ["O", "8f", 0.1999, 0.0061, 0.7272], ["O", "8f", 0.2476, 0.1802, 0.9025], ["O", "8f", 0.249, 0.3276, 0.5988]], "relaxed_in": "r²SCAN", "starting_structure": "a measured one from the Crystallography Open Database"}, "values": {"gap_slope_with_pressure_meV_per_GPa": 58.1, "gap_slope_with_log_volume_eV": -2.88, "least_direct_gap_slope_with_log_volume_eV": -1.84, "hydrostatic_bulk_modulus_GPa": 49.5}, "ground_state": {"method": "r²SCAN", "program": "dft", "energy_above_hull_meV_per_atom": 0, "band_gap_eV": 5.37, "band_gap_with_spin_orbit_eV": 4.37, "magnetic_order": "none"}, "notes_on_the_results": {"notes": ["With 2% less and more volume (steps of 0.02 in ln V), and the shape and atoms relaxed, the pressure changes by +1.04 and −0.94 GPa, which is a bulk modulus of 49.5 GPa. Each 1% of volume changes a by 0.33%, b by 0.32% and c by 0.26%, and the angles too.", "The r²SCAN gap changes by +55 meV when squeezed and by −60 meV when stretched, so dE/d ln V is −2.88 eV and dE/dP is 58.1 meV per GPa.", "The least direct gap changes by +34 meV when squeezed and by −40 meV when stretched, so its dE/d ln V is −1.84 eV and its dE/dP is 37.1 meV per GPa.", "The remaining notes are on the crystal's structure and ground state.", "Without spin–orbit coupling, a wide gap in r²SCAN of an oxide of Bi is typically within about 10% of the measured edge of absorption."]}, "run_times": {"this_property": ["r²SCAN relaxation in a fixed cell, 7 runs (38 atoms, 72 k-points): from 23 s (1 step) to 69 s (7 steps) on 16 vCPUs (AMD EPYC), summing to 5.6 min.", "r²SCAN single point with band energies, 3 runs (38 atoms, 24 k-points, bands at 45 k-points): 19 to 21 s each on 16 vCPUs (AMD EPYC), summing to 59 s.", "Together these used 1.7 vCPU-hours."]}}